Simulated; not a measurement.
{"material": "amorphous SiO₂/largely crystalline HfO₂ with an oxide layer of 50% Gd and 50% Tm", "family": "dipole layers between amorphous silica and largely crystalline hafnia", "design": {"dopant": "Tm", "codopant": "Gd", "share": 50}, "added_cations_1e14_per_cm2": {"Gd": 3.63, "Tm": 3.63}, "method": "Learned potentials made this structure. NEP89 quenched the two films, and PET-MAD relaxed them, and then, with every mass set to 25 u, melted the middle of the stack at 5000 K, held it at 3200 K for 4.5 ps, cooled it to 1400 K in 9 ps and then to 100 K, and relaxed it. r²SCAN in VASP at 420 eV (PAW, Γ point, dipole correction) then relaxed it for up to 12 steps, towards 0.12 eV/Å. Atoms tagged 0 stayed where the potentials put them, and those tagged 2 moved as one body. A threshold shift is the vacuum step of a blank, which is the same stack with a layer of HfO₂, less this stack's. The learned potential is poor for open 4f shells, so it melted Y in place of Gd, and only the DFT relaxation tells the two apart. There Gd is trivalent, with its 4f electrons held in the core, so their levels are left out of the gap. The learned potential is poor for open 4f shells, so it melted Lu in place of Tm, and only the DFT relaxation tells the two apart. There Tm is trivalent, with its 4f electrons held in the core, so their levels are left out of the gap. Our DFT code has no PAW file of Eu, Gd or Yb with 4f in the core, so VASP calculated these cells. The undoped ones are our DFT code's.", "check_against_measurements": "This method missed its check: for six elements, differences between mean shifts were 0.32 V off, where 0.25 was allowed and predicting no change gives 0.44. That supports a large change's direction, and not its size. The other quantities are unchecked. Measured with Gd alone, in other stacks: about −0.35 V from a cap of unknown dose, though +0.11 V without the gate's silicon overlayer (Caraveo-Frescas et al., Applied Physics Letters, 2012). No measured shift was compared for Tm.", "limits": "There is no silicon channel, gate metal or fixed charge, and the layer was put at the interface by hand. The potentials have no explicit long-range electrostatics. PET-MAD's energies favour large dipoles more than r²SCAN's do, so it probably exaggerates differences between layers. The slab's free faces can set its gap. The melt's height is fixed by an assumed volume for each oxide, which the added thickness mostly repeats.", "note": "This is one small glass. Its step scatters from glass to glass by 0.6 to 1.2 V, depending on the layer, so only the mean of many is a prediction. A state's shares are of its weight inside VASP's PAW spheres, and another division would give other shares.", "caution": "Some of these results are doubtful; see the notes after them.", "zero_of_the_shifts": "The blank only adds HfO₂ to HfO₂, which should shift nothing, yet its vacuum step lies 0.26 ± 0.05 V from that of the stack with no layer, for an unknown cause. So the zero of these shifts is unsure by about that much, and those from the blank were mostly more negative than the measured ones.", "threshold_shift_of_all_cells_V": {"mean": -0.281, "standard_error": 0.082, "cells": 128, "mean_from_the_stack_with_no_layer": -0.016}, "r2SCAN": {"vacuum_step_hafnia_less_silica_eV": -0.566, "slab_gap_eV": 4.411, "highest_filled_state_shares": {"O": 0.95, "Si": 0.0, "Hf": 0.05, "Tm": 0.0, "Gd": 0.0}, "lowest_empty_state_shares": {"O": 0.37, "Si": 0.12, "Hf": 0.11, "Tm": 0.19, "Gd": 0.22}, "threshold_shift_V": -0.848, "largest_force_left_eV_per_angstrom": 0.237, "dopants": {"Gd": {"effective_coordination_number": 4.94, "oxygen_bond_angstrom": 2.278, "share_of_its_oxygens_on_Si": 0.47, "share_of_its_oxygens_on_Hf": 0.65}, "Tm": {"effective_coordination_number": 4.36, "oxygen_bond_angstrom": 2.171, "share_of_its_oxygens_on_Si": 0.73, "share_of_its_oxygens_on_Hf": 0.07}}, "Si_O_Si_bridges": 40, "oxygens_on_one_Si": 16, "O_O_bonds": 0}, "structure_from_the_learned_potentials": {"cell_angstrom": [10.5, 10.5, 29.0], "elements": "O O O O O Si Si O Si Si Si O Si Si O O O Si O Si Si O O Si Si Si O O O O O Si O O O O O O O O Si O O O Si O O O O O O O O Si O O O Si Si O Si Si Si O Si O Si O O O O O Hf O O O Hf O Hf O O O O O O O Hf O O O Hf Hf O O O O Hf O O O O O O Hf Hf O Hf O Hf O O Hf O O Hf Hf O O Hf O Hf O Hf O Hf O Hf O O Hf O Hf O O Hf O O O O O O O Hf Hf O Tm O O Tm O O O Gd O Gd Tm Gd O O O O Tm O Gd", "tags": "10101100000011110010110100110001001100111010000101011100101101001011011021122222121211221221222121211111111222211122211221121112221212122121121111111111111111111111", "positions_angstrom": [[9.639, 7.389, 10.525], [6.463, 9.793, 5.227], [6.55, 0.581, 18.026], [7.145, 3.904, 5.607], [7.387, 1.949, 15.456], [9.345, 0.791, 8.978], [5.062, 9.721, 6.065], [4.737, 3.018, 6.151], [2.286, 0.317, 6.144], [1.471, 7.931, 7.413], [6.609, 5.971, 8.5], [3.157, 4.156, 7.881], [0.845, 4.091, 16.167], [8.602, 6.084, 10.786], [1.185, 8.128, 8.979], [1.338, 8.93, 11.344], [5.326, 6.929, 8.125], [5.747, 4.28, 6.342], [10.308, 2.804, 16.223], [3.699, 2.698, 7.34], [0.204, 8.561, 10.158], [7.6, 1.789, 12.851], [3.79, 0.089, 5.508], [6.704, 2.389, 14.028], [8.681, 3.822, 6.175], [6.807, 9.943, 8.494], [9.826, 9.956, 9.861], [4.909, 7.806, 11.712], [4.597, 8.189, 5.955], [6.177, 4.528, 7.893], [0.676, 4.201, 8.519], [3.542, 1.86, 9.943], [8.748, 3.639, 7.795], [8.982, 10.395, 5.287], [8.298, 5.929, 12.328], [7.076, 6.14, 10.056], [1.889, 9.407, 6.856], [8.011, 6.479, 7.779], [9.748, 2.178, 9.713], [7.71, 0.709, 9.012], [2.176, 4.411, 9.211], [4.516, 2.015, 8.559], [3.003, 0.324, 12.747], [9.978, 0.842, 7.504], [9.97, 1.032, 5.888], [5.452, 10.163, 7.604], [8.366, 7.775, 5.464], [2.437, 3.022, 10.026], [2.732, 6.909, 7.161], [2.627, 0.499, 10.221], [0.962, 0.732, 5.28], [4.185, 5.691, 13.291], [4.471, 2.044, 11.264], [1.791, 0.079, 11.615], [9.45, 2.54, 5.528], [2.49, 1.681, 7.018], [5.061, 1.88, 13.808], [7.912, 9.303, 5.806], [5.986, 8.986, 11.386], [6.291, 9.183, 9.804], [9.066, 6.73, 6.519], [6.871, 7.442, 15.857], [4.341, 6.862, 6.816], [4.889, 5.607, 5.911], [4.484, 1.01, 12.511], [9.337, 5.275, 5.837], [9.75, 3.696, 9.067], [5.506, 10.361, 12.092], [0.046, 7.358, 6.849], [2.411, 5.635, 10.237], [9.278, 4.748, 10.179], [7.828, 9.237, 7.439], [9.579, 9.28, 22.233], [1.5, 5.763, 19.779], [1.297, 4.084, 17.812], [0.192, 0.53, 21.954], [6.91, 7.53, 23.324], [5.759, 2.28, 23.764], [4.32, 2.278, 22.244], [2.951, 9.272, 23.706], [9.116, 7.46, 18.293], [0.507, 5.781, 23.77], [2.073, 4.031, 15.163], [5.76, 5.784, 23.764], [5.53, 7.571, 14.905], [6.764, 2.234, 19.996], [6.911, 4.031, 23.33], [2.95, 5.775, 23.718], [6.891, 8.872, 16.646], [0.192, 4.028, 21.957], [9.576, 2.28, 22.236], [2.726, 7.571, 19.458], [2.914, 0.529, 21.759], [5.439, 4.028, 21.948], [2.95, 2.271, 23.722], [3.695, 8.185, 17.658], [9.578, 5.78, 22.232], [4.042, 2.226, 20.173], [0.507, 2.278, 23.773], [1.548, 2.361, 19.743], [1.58, 9.216, 19.829], [4.031, 0.578, 18.15], [4.023, 5.818, 19.823], [5.305, 2.16, 18.583], [10.453, 5.872, 18.434], [1.171, 0.505, 18.122], [0.053, 9.217, 18.37], [5.441, 7.526, 21.938], [4.322, 5.776, 22.243], [2.917, 7.516, 21.758], [8.198, 2.284, 23.702], [7.683, 7.398, 19.69], [9.198, 4.076, 18.159], [1.197, 7.476, 17.982], [1.659, 7.526, 23.343], [1.657, 4.025, 23.349], [8.167, 4.03, 21.745], [8.04, 7.204, 14.75], [5.374, 5.479, 18.106], [8.167, 0.534, 21.744], [6.908, 0.531, 23.327], [6.932, 6.022, 16.691], [2.627, 0.507, 19.62], [8.198, 9.281, 23.694], [2.68, 4.073, 19.612], [9.354, 2.24, 20.044], [7.94, 0.499, 19.648], [2.914, 4.018, 21.765], [0.508, 9.278, 23.771], [4.324, 9.277, 22.236], [6.822, 9.305, 19.842], [1.659, 0.526, 23.345], [10.365, 5.445, 16.146], [0.195, 7.531, 21.949], [7.916, 3.93, 19.698], [5.759, 9.28, 23.757], [8.199, 5.784, 23.696], [4.093, 9.258, 20.06], [8.169, 7.528, 21.742], [9.274, 5.716, 20.136], [4.246, 5.567, 16.335], [5.437, 0.53, 21.942], [0.061, 2.215, 18.326], [5.348, 9.342, 18.364], [6.595, 3.715, 17.848], [8.836, 0.175, 12.323], [7.361, 8.638, 12.145], [9.176, 0.635, 17.998], [6.486, 6.723, 13.069], [5.929, 7.411, 18.586], [6.751, 5.523, 19.77], [0.407, 0.716, 12.043], [8.101, 4.103, 16.173], [9.36, 9.421, 20.058], [8.32, 10.477, 16.048], [4.146, 4.214, 14.708], [10.173, 7.901, 14.683], [1.874, 7.473, 13.964], [4.074, 3.772, 18.182], [9.154, 9.796, 14.099], [10.125, 9.129, 16.395], [2.961, 6.829, 12.026], [6.458, 3.993, 14.345], [3.428, 7.376, 15.576]]}, "structure_after_r2SCAN": {"cell_angstrom": [10.5, 10.5, 29.0], "elements": "O O O O O Si Si O Si Si Si O Si Si O O O Si O Si Si O O Si Si Si O O O O O Si O O O O O O O O Si O O O Si O O O O O O O O Si O O O Si Si O Si Si Si O Si O Si O O O O O Hf O O O Hf O Hf O O O O O O O Hf O O O Hf Hf O O O O Hf O O O O O O Hf Hf O Hf O Hf O O Hf O O Hf Hf O O Hf O Hf O Hf O Hf O Hf O O Hf O Hf O O Hf O O O O O O O Hf Hf O Tm O O Tm O O O Gd O Gd Tm Gd O O O O Tm O Gd", "tags": "10101100000011110010110100110001001100111010000101011100101101001011011021122222121211221221222121211111111222211122211221121112221212122121121111111111111111111111", "positions_angstrom": [[9.646, 7.39, 10.433], [6.463, 9.793, 5.227], [6.934, 0.117, 17.812], [7.145, 3.904, 5.607], [7.625, 1.556, 15.222], [9.329, 0.796, 8.966], [5.062, 9.721, 6.065], [4.737, 3.018, 6.151], [2.286, 0.317, 6.144], [1.471, 7.931, 7.413], [6.609, 5.971, 8.5], [3.157, 4.156, 7.881], [1.143, 3.549, 15.938], [8.658, 6.073, 10.73], [1.225, 8.149, 8.978], [1.237, 8.976, 11.364], [5.326, 6.929, 8.125], [5.747, 4.28, 6.342], [10.661, 2.227, 16.007], [3.699, 2.698, 7.34], [0.214, 8.564, 10.129], [7.609, 1.501, 12.588], [3.79, 0.089, 5.508], [6.861, 2.064, 13.871], [8.681, 3.822, 6.175], [6.807, 9.943, 8.494], [9.81, 9.941, 9.81], [5.002, 7.591, 11.623], [4.597, 8.189, 5.955], [6.177, 4.528, 7.893], [0.676, 4.201, 8.519], [3.558, 1.812, 9.938], [8.748, 3.639, 7.795], [8.982, 10.395, 5.287], [8.487, 5.891, 12.284], [7.103, 6.105, 10.057], [1.889, 9.407, 6.856], [8.011, 6.479, 7.779], [9.757, 2.168, 9.695], [7.696, 0.72, 8.998], [2.174, 4.36, 9.194], [4.516, 2.015, 8.559], [2.969, 0.291, 12.733], [9.978, 0.842, 7.504], [9.97, 1.032, 5.888], [5.452, 10.163, 7.604], [8.366, 7.775, 5.464], [2.458, 2.981, 10.02], [2.732, 6.909, 7.161], [2.642, 0.449, 10.184], [0.962, 0.732, 5.28], [4.441, 5.374, 13.141], [4.503, 1.936, 11.258], [1.782, 0.095, 11.584], [9.45, 2.54, 5.528], [2.49, 1.681, 7.018], [5.178, 1.628, 13.774], [7.912, 9.303, 5.806], [6.017, 8.828, 11.341], [6.334, 9.118, 9.772], [9.066, 6.73, 6.519], [7.052, 7.022, 15.737], [4.341, 6.862, 6.816], [4.889, 5.607, 5.911], [4.488, 0.857, 12.474], [9.337, 5.275, 5.837], [9.758, 3.673, 9.052], [5.395, 10.137, 12.035], [0.046, 7.358, 6.849], [2.429, 5.588, 10.184], [9.305, 4.735, 10.138], [7.828, 9.237, 7.439], [9.937, 8.762, 21.977], [1.858, 5.254, 19.503], [1.648, 3.566, 17.561], [0.55, 0.012, 21.697], [7.269, 7.012, 23.068], [6.117, 1.762, 23.507], [4.678, 1.76, 21.988], [3.309, 8.754, 23.45], [9.471, 6.939, 18.052], [0.865, 5.262, 23.513], [2.352, 3.57, 14.909], [6.118, 5.265, 23.507], [5.665, 7.179, 14.858], [7.129, 1.736, 19.777], [7.27, 3.513, 23.073], [3.308, 5.257, 23.461], [7.136, 8.432, 16.541], [0.551, 3.51, 21.7], [9.935, 1.762, 21.98], [3.065, 7.074, 19.259], [3.272, 0.01, 21.502], [5.798, 3.51, 21.691], [3.309, 1.752, 23.466], [4.024, 7.772, 17.541], [9.936, 5.262, 21.976], [4.393, 1.713, 19.934], [0.866, 1.759, 23.517], [1.917, 1.845, 19.479], [1.915, 8.687, 19.567], [4.41, 0.082, 17.944], [4.371, 5.292, 19.62], [5.677, 1.669, 18.377], [10.806, 5.357, 18.178], [1.542, -0.026, 17.878], [0.398, 8.703, 18.104], [5.799, 7.008, 21.682], [4.68, 5.258, 21.987], [3.275, 6.998, 21.501], [8.556, 1.766, 23.445], [8.039, 6.902, 19.458], [9.568, 3.556, 17.938], [1.576, 6.955, 17.67], [2.018, 7.007, 23.086], [2.016, 3.507, 23.093], [8.525, 3.512, 21.488], [8.186, 6.902, 14.601], [5.71, 4.986, 17.94], [8.525, 0.016, 21.488], [7.266, 0.013, 23.07], [7.171, 5.569, 16.495], [2.986, -0.015, 19.376], [8.557, 8.763, 23.438], [3.028, 3.558, 19.37], [9.716, 1.727, 19.804], [8.307, 0.001, 19.426], [3.273, 3.5, 21.509], [0.867, 8.76, 23.514], [4.682, 8.758, 21.979], [7.189, 8.813, 19.619], [2.018, 0.008, 23.088], [10.635, 4.881, 15.931], [0.553, 7.013, 21.692], [8.281, 3.423, 19.461], [6.118, 8.762, 23.5], [8.557, 5.266, 23.44], [4.431, 8.769, 19.862], [8.528, 7.01, 21.485], [9.645, 5.2, 19.886], [4.472, 5.143, 16.24], [5.796, 0.012, 21.686], [0.43, 1.684, 18.092], [5.713, 8.862, 18.182], [6.949, 3.237, 17.651], [8.964, -0.026, 12.163], [7.394, 8.511, 12.093], [9.559, 0.115, 17.799], [6.562, 6.486, 12.964], [6.243, 6.916, 18.424], [7.129, 5.026, 19.536], [0.434, 0.826, 11.949], [8.422, 3.701, 15.95], [9.715, 8.897, 19.803], [8.568, 10.063, 15.893], [4.419, 3.857, 14.553], [10.327, 7.559, 14.325], [2.061, 7.12, 13.79], [4.436, 3.257, 17.964], [9.397, 9.514, 13.876], [10.4, 8.644, 16.149], [3.139, 6.543, 11.993], [6.698, 3.664, 14.186], [3.508, 6.942, 15.59]]}, "notes_on_the_results": {"known_limit": "Where our DFT code holds a lanthanide's 4f shell in the core, it uses pslibrary's PAW files with an added f projector. That projector was set by agreement with VASP, so a repeat in VASP isn't wholly independent. "}, "run_times": ["melt and quench of 2 cells with the learned potential PET-MAD, 64 runs (164 atoms): 3,252 to 5,712 s each on 4 vCPUs (AMD EPYC, Intel Xeon).", "r²SCAN relaxation in VASP, 128 runs (164 atoms): 1,380 to 11,804 s each on 16 vCPUs (AMD EPYC, Intel Xeon).", "HSE06 single point in VASP, 4 runs (164 atoms): 1,364 to 2,276 s each on 16 vCPUs (AMD EPYC)."]}